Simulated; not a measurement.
{"formula": "Sr3LaP3", "space_group": "P2_13", "property": "refractive index and optical absorption", "method": {"name": "r²SCAN+rVV10 by independent particles, moved to HSE06's gap, without excitons, local fields, phonons or spin–orbit coupling", "program": "dft", "known_error": "In our tests on 54 crystals with direct gaps over 1.2 eV, it missed the refractive index measured below the gap by 3% on average, while Abbe numbers were about a quarter too high, and absorption near the edge was often only half the measured."}, "notes": ["r²SCAN+rVV10 misplaces the f levels of La, so the transitions from or to them are unreliable.", "The onsets share the error of HSE06's gap. In our tests on 150 semiconductors to which it gave 1 to 4 eV, HSE06 missed the measured gap by 0.3 eV on average, and was up to about 1 eV too narrow in ionic ones.", "The remaining notes are on the crystal's structure and ground state.", "The gap in r²SCAN+rVV10 is typically 20 to 30% too narrow, by our tests."], "caution": "Some of these results are doubtful; see the notes after them.", "values": {"refractive_index_at_long_wavelengths": 2.94, "electronic_permittivity": 8.62, "refractive_index_at_589_nm": 3.7, "abbe_number": null, "onset_of_direct_absorption_at_1_per_μm_eV": 1.84, "onset_above_band_gap_eV": 0.02, "onset_of_direct_absorption_at_10_per_μm_eV": 2.29, "direct_absorption_at_589_nm_per_μm": 6.1, "efficiency_of_an_ideal_solar_cell_0.5_μm_thick_by_direct_absorption_percent": 25.7}, "structure": {"cell": {"a": 9.18}, "sites": [["Sr", "4a", 0.0658, 0.0658, 0.0658], ["Sr", "4a", 0.5692, 0.5692, 0.5692], ["Sr", "4a", 0.8138, 0.8138, 0.8138], ["La", "4a", 0.3126, 0.3126, 0.3126], ["P", "12b", 0.0079, 0.2505, 0.3783]], "relaxed_in": "r²SCAN+rVV10", "starting_structure": "a guess, made by putting other elements into another crystal's structure, and relaxing or resizing it with learned potentials"}, "ground_state": {"method": "r²SCAN+rVV10", "program": "dft", "energy_above_hull_meV_per_atom": 7, "magnetic_order": "none"}, "notes_on_the_results": {"notes": ["Every transition is moved up by 0.33 eV, which makes the least direct gap 1.83 eV, as in HSE06. That is also its band gap.", "The transition across r²SCAN+rVV10's least direct gap, at Γ, is allowed: its Kane energy 2|p|²/m is 1.77 eV, as a mean over polarisations. Several states lie at each end, and the Kane energy is summed over those at one end.", "Up to 9 eV, the mean ε₂, smoothed, has peaks of 13 at 2.9 eV and 8.5 at 5.4 eV.", "Light of 589 nm lies above the direct gap, so the index there is the real part of a complex one, which we haven't tested and which can change fast with the wavelength. The index rises by 0.5963 from 656 to 486 nm, for an Abbe number of 4.5, which doesn't count, since the crystal absorbs at or near those wavelengths.", "Sunlight (AM1.5G) offers 18.9 mA/cm² above the band gap of 1.83 eV, of which a film 500 nm thick on a mirror, with no reflection at its front, absorbs 18.2. With only the radiative loss of a perfect absorber with that gap, a film's efficiency would be 25.7%.", "The remaining notes are on the crystal's structure and ground state.", "The crystal lies 7 meV per atom above another structure of this formula, one from our own calculations in space group R3c."]}, "run_times": {"this_property": ["HSE06 single point with band energies (28 atoms, 3×3×3 k-mesh, bands at 2 k-points): 45 s on 32 vCPUs (AMD EPYC).", "r²SCAN+rVV10 single point with independent-particle optics (28 atoms, 3×3×3 k-mesh, 246 empty bands): 5.6 min on 16 vCPUs (AMD EPYC).", "r²SCAN+rVV10 single point with independent-particle optics (28 atoms, 3×3×3 k-mesh, 1 k-point for the optics, 159 empty bands): 88 s on 4 vCPUs (AMD EPYC).", "Together these used 2.0 vCPU-hours."]}}